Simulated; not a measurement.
{"step": "MoBr4* + AlH2* → AlH2Br* + MoBr3*", "face": "Mo(110)", "about": "Part of a network of reactions for the thermal atomic layer deposition of Mo on itself. The slab was cut from the crystal at rev-vdW-DF2's lattice (a = 3.149 Å), and is 6.7 Å thick, with its lowest 50% of atoms held. In rev-vdW-DF2's tests of this slab with Cl, CO and an adatom, a finer k-mesh than the energies' moved an energy of adsorption by up to 0.03 eV (1.5%), a wider cell (where the site was the same) by 0.02 eV (0.8%), and more held layers by 0.02 eV (0.9%), where the percentages are of those energies' mean size. ", "method": "Plane-wave PAW DFT in our DFT code. rev-vdW-DF2 made the structures and vibrations, from starts that learned potentials proposed, and r²SCAN+rVV10, optB88-vdW and RPBE are single points on those structures. optB88-vdW is close kin to rev-vdW-DF2, so their agreement shows little, and RPBE has no dispersion, so it binds large fragments too weakly. A star marks what is adsorbed. Each fragment is alone in its cell on a clean face, where a film that grows is crowded and rough. Energies are electronic, with no zero-point energy unless they say so. The slab is Mo64, with its lowest 32 atoms held, in a cell of 1.12 nm² by 22.5 Å, with a dipole correction. Its k-mesh is 2×2 shifted for structures and 3×3 for energies, which are extrapolated from a Gaussian smearing of 0.2 eV. Each energy had a search for lower electronic states. rev-vdW-DF2's also tested for a magnet, and the other methods have spin only where it found one. Wavenumbers are with the slab held still, so by the reduced mass the stretch of a bond to one of its atoms is too low, by up to about half where that atom is much the lighter. Reactants and products are each at their lowest found, and apart, from runs that aren't among those timed here. For a metal complex that any cycle doses, a whole silane, H2, O2, O3 and N2O, that is only among the forms in which it lands from the gas. Atoms count as bonded within 1.22 times the sum of their covalent radii plus 0.1 Å, and hollows of different stacking aren't told apart.", "search": "The learned potential PET-MAD began 36 scans and 80 guesses with the bonds half made, and refined the lowest. Another learned potential climbed from 32 copies of the lowest tops. A second search began from a low pose of MoBr4* that DFT had relaxed. DFT tried 1 of the lowest paths, and a lower one may exist. Moves between sites and conformers are taken to be faster than the step. One calculator jumped between all these structures, which is the likely cause of any warning on its trajectory's energy.", "known_errors": ["Against 15 barriers of small molecules on Ru, Rh, Ir and NiAl, derived from measurements (three are those of functionals that match molecular beams, one of them RPBE), the mean absolute error was 0.41 eV (46% of the mean size) in rev-vdW-DF2, 0.50 (55%) in r²SCAN+rVV10, 0.35 (39%) in optB88-vdW and 0.16 (18%) in RPBE. On average rev-vdW-DF2 put the 7 from the gas 0.56 eV (77%) too low, the 5 splittings on the surface 0.29 eV (31%) too low and the 3 recombinations 0.28 eV (22%) too high. In rev-vdW-DF2, 29 differences between them of over 0.2 eV (0.87 on average) were 58% off, and 86% had the right sign. So rev-vdW-DF2 missed our pass mark (0.2 eV and 25%, with differences under 50% off and 85% right in sign). RPBE met it. Trends between faces are barely tested. No measured case had a halogen, a precursor or a large ligand, or was on Mo or a silicide.", "In all 26 whole reactions that were checked against tabulated enthalpies (of metal halides, carbonyls and RuO₄), all four methods put the way from the gaseous precursor to the film too far uphill, by a mean 1.6 to 1.9 eV a molecule (47% to 57% of the mean size). Their spread doesn't show this error, and how it's shared among the steps is unknown.", "A random 162 steps were searched again on PET-MAD alone, about three times as hard and from another seed. In rev-vdW-DF2 its top was over 0.1 eV lower (about 14% of a typical barrier) in 24, and that much higher in 11. Only 10 of the lower ones were converged saddles that lead to the products, and those were at most 0.5 eV lower.", "As a test of the program alone, VASP made r²SCAN+rVV10 single points on the same structures for 1099 steps of smaller fragments without spin. Its barriers differed from our DFT code's by a mean 0.004 eV (0.6% of their mean size), and by at most 0.03."], "outcome": "On the lowest proposed path DFT couldn't converge this step's saddle, so the barrier is only an estimate, which may be too high or too low. The top is no stationary point: DFT relaxed it with its reacting coordinates held where PET-MAD's path was highest, and with springs on any other bond within the adsorbate that was about to part. ", "in_rev-vdW-DF2": {"apart": {"MoBr4*": "Mo to 3 Mo; Br to 3 Mo (×3); Br to 2 Mo", "AlH2*": "Al to 4 Mo; H to 1 Mo", "AlH2Br*": "Al to 3 Mo; H to 1 Mo (×2)"}, "at_the_top": {"bonds_to_the_slab_Å": {"Mo1–Mo(s)": [2.35, 2.59, 2.76, 3.15], "Br2–Mo(s)": [2.7], "Br3–Mo(s)": [2.66, 2.74, 2.76], "Br4–Mo(s)": [2.74, 2.83, 2.9], "Br5–Mo(s)": [2.87], "Al6–Mo(s)": [2.55, 2.6, 2.83, 3.15], "H7–Mo(s)": [1.8], "H8–Mo(s)": [1.84]}, "own_bonds_Å": {"Mo1–Br2": 2.57, "Mo1–Br3": 3.05, "Mo1–Br4": 2.74, "Br5–Al6": 2.35, "Al6–H7": 1.89, "Al6–H8": 1.8}, "bader_charge_e": -1.53, "bader_charges_e": {"Mo1": 0.38, "Br2": -0.51, "Br3": -0.49, "Br4": -0.53, "Br5": -0.7, "Al6": 1.45, "H7": -0.53, "H8": -0.59}, "work_function_eV": {"clean": 4.84, "with_it": 4.44}, "d_band_centre_of_the_bonded_atoms_when_clean_eV": -0.21, "largest_move_of_a_slab_atom_Å": 0.12, "wavenumbers_cm-1": "240i 39 47 50 54 64 85 90 97 102 103 120 138 144 191 211 230 250 360 368 792 1054 1402 1578", "structure_Å": "Mo1 0.00 0.00 1.91; Br2 1.68 -1.72 2.79; Br3 2.46 1.78 2.16; Br4 -1.37 2.33 2.33; Br5 -2.96 -4.20 2.89; Al6 -1.09 -5.33 2.01; H7 -0.47 -3.58 1.63; H8 -2.01 -6.87 1.86; Mo(s) -1.86 0.86 0.07; Mo(s) -0.87 -1.64 0.11; Mo(s) 0.99 0.91 -0.01; Mo(s) 1.90 -1.74 0.10; Mo(s) 3.77 0.84 0.04; Mo(s) 2.69 3.46 0.01; Mo(s) 0.92 -6.84 0.10; Mo(s) -0.03 3.49 0.03; Mo(s) -2.78 -4.21 0.03; Mo(s) -1.76 -6.88 0.03; Mo(s) 0.08 -4.22 0.03"}}, "notes": ["MoBr3* has no energy, as it relaxed to MoBr* + 2 Br*."], "run_times": ["a search for a fragment's poses with the learned potential PET-MAD (69 atoms): 486 s on 16 vCPUs (AMD EPYC).", "a search for a step's saddles with the learned potential PET-MAD, 2 runs (72 atoms): 801 to 1,330 s each on 16 vCPUs (Intel Xeon).", "rev-vdW-DF2 search for a saddle and its ends in our DFT code, with the learned potential PET-MAD choosing the steps (72 atoms): 748 s on 16 vCPUs (AMD EPYC).", "rev-vdW-DF2 relaxation of a slab in our DFT code (64 atoms): 29 s on 16 vCPUs (AMD EPYC).", "rev-vdW-DF2 single point on a slab in our DFT code, with a search for lower electronic states, 3 runs (64 to 72 atoms): 19 to 307 s each on 16 vCPUs (AMD EPYC).", "r²SCAN+rVV10 single point on a slab in our DFT code, with a search for lower electronic states, 2 runs (64 to 72 atoms): 123 to 252 s each on 16 vCPUs (AMD EPYC, Intel Xeon).", "optB88-vdW single point on a slab in our DFT code, with a search for lower electronic states, 2 runs (64 to 72 atoms): 37 to 136 s each on 16 vCPUs (AMD EPYC, Intel Xeon).", "RPBE single point on a slab in our DFT code, with a search for lower electronic states, 2 runs (64 to 72 atoms): 32 to 124 s each on 16 vCPUs (AMD EPYC, Intel Xeon).", "searches for saddles and their ends with a learned potential, and not DFT (72 atoms): 23 s on one shared H100.", "rev-vdW-DF2 force constants of an adsorbate by finite differences in our DFT code, 2 runs (72 atoms): 349 to 372 s each on 16 vCPUs (AMD EPYC, Intel Xeon)."]}